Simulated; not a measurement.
{"formula": "MgNbPd2", "space_group": "P4/mmm", "property": "orbital make-up of the electronic states", "method": {"name": "r²SCAN, with Löwdin's projections of the states", "program": "our DFT code", "known_error": "In our tests on 61 crystals, our DFT code and VASP agreed within 0.05 eV on a centre and 1 point on a share nine times in ten, but another choice of orbitals often changes a share by 10 to 60% of itself, and typically moves a centre by 0.1 eV, or by 0.3 for an early metal's d and 0.7 for a metal's p."}, "notes": ["Our DFT code projects the states on free atoms' orbitals, made orthogonal by Löwdin's method, and our own script averages over energy, so counts and shares are approximate.", "A shell's centre is the mean energy of the middle 80% of its filled states, over all its element's atoms, and its marks are the means around their 10% and 90% points. Its count includes its share of the bonds, so a formally empty shell has one too.", "Energies are from the Fermi level, and states are counted down to −12 eV, or −17 for Nb 4d. A shell may have gaps between its marks, so its centre is a mean and needn't be a level. Weight in a distant band can pull a mark far out, and the centre too.", "Densities of states are of both spins, and are converged to about 5%, except beside narrow peaks and in dips. Those at the Fermi level are averaged over about 0.1 eV, so beside a steep edge they take in its tail.", "The rest of the states lies in shells that aren't named, such as most elements' outer s, or in no orbital, as between the atoms. Most metals' empty p shells aren't projected on, so their neighbours' counts and shares take in part of that weight."], "values": {"filled_shells": {"Nb 4d": {"electrons_per_atom": 4.2, "centre_eV": -2.23, "lower_mark_eV": -4.9, "upper_mark_eV": -0.4}, "Pd 4d": {"electrons_per_atom": 9.4, "centre_eV": -3.6, "lower_mark_eV": -4.9, "upper_mark_eV": -2.0}}, "states_at_the_fermi_level_per_eV_per_atom": 0.45, "mean_states_per_eV_per_atom_in_ranges_from_the_fermi_level": {"−1.5 to 0 eV": 0.66, "−0.3 to 0 eV": 0.43, "0 to 0.3 eV": 0.47, "0 to 1.5 eV": 0.54}, "shares_at_the_fermi_level_percent": {"Nb 4d": 57, "Pd 4d": 25, "the rest": 18}, "states_at_the_fermi_level_per_eV_per_atom_of_its_element": {"Nb 4d": 1.04, "Pd 4d": 0.23}}, "structure": {"cell": {"a": 2.894, "c": 7.557}, "sites": [["Mg", "1a", 0, 0, 0], ["Nb", "1b", 0, 0, 0.5], ["Pd", "2h", 0.5, 0.5, 0.2418]], "relaxed_in": "r²SCAN", "starting_structure": "a calculated one from the Alexandria database"}, "ground_state": {"method": "r²SCAN", "program": "our DFT code", "energy_above_hull_meV_per_atom": 40, "magnetic_order": "none"}, "notes_on_the_results": {"notes": ["Within 1.5 eV of the Fermi level the density of states, per eV and atom and averaged over about 0.1 eV, is highest (0.86) at −1.15 eV. Within 1.5 eV of the Fermi level it is lowest (0.41) at −0.15 eV."]}, "run_times": {"this_property": ["Our DFT code, r²SCAN single point with density of states (4 atoms, 720 k-points, 4,761-point k-mesh for the density of states): 21 s on 4 vCPUs (AMD EPYC)."]}}